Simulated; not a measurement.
{"formula": "Cu3NiCr8S16", "space_group": "R3m", "property": "orbital make-up of the electronic states", "method": {"name": "r²SCAN, with Löwdin's projections of the states", "program": "our DFT code", "known_error": "In our tests on 61 crystals, our DFT code and VASP agreed within 0.05 eV on a centre and 1 point on a share nine times in ten, but another choice of orbitals often changes a share by 10 to 60% of itself, and typically moves a centre by 0.1 eV, or by 0.3 for an early metal's d and 0.7 for a metal's p."}, "notes": ["Our DFT code projects the states on free atoms' orbitals, made orthogonal by Löwdin's method, and our own script averages over energy, so counts and shares are approximate.", "A shell's centre is the mean energy of the middle 80% of its filled states, over all its element's atoms, and its marks are the means around their 10% and 90% points. Its count includes its share of the bonds, so a formally empty shell has one too.", "Energies are from the Fermi level, and states are counted down to −12 eV, or −17 for Cr 3d and S 3p. A shell may have gaps between its marks, so its centre is a mean and needn't be a level. Weight in a distant band can pull a mark far out, and the centre too.", "Densities of states are of both spins, and are converged to about 5%, except beside narrow peaks and in dips. Those at the Fermi level are averaged over about 0.1 eV, so beside a steep edge they take in its tail.", "The rest of the states lies in shells that aren't named, such as most elements' outer s, or in no orbital, as between the atoms. Most metals' empty p shells aren't projected on, so their neighbours' counts and shares take in part of that weight.", "The remaining notes are on the crystal's structure and ground state.", "Without a U, r²SCAN can turn an insulating sulfide or selenide with moments into a metal, as r²SCAN did GaV₄S₈ in our tests, though most such metals had no gap in HSE06 either.", "r²SCAN can give a metal moments that are too large, or that the real one lacks, and can choose the wrong order."], "structure": {"cell": {"a": 6.949, "c": 34.074}, "sites": [["Cu", "3a", 0, 0, 0], ["Cu", "3a", 0, 0, 0.125], ["Cu", "3a", 0, 0, 0.4999], ["Ni", "3a", 0, 0, 0.625], ["Cr", "3a", 0, 0, 0.313], ["Cr", "3a", 0, 0, 0.8125], ["Cr", "9b", 0.1661, 0.8339, 0.3957], ["Cr", "9b", 0.1658, 0.8342, 0.8957], ["S", "3a", 0, 0, 0.1913], ["S", "3a", 0, 0, 0.4337], ["S", "3a", 0, 0, 0.6902], ["S", "3a", 0, 0, 0.9338], ["S", "9b", 0.1568, 0.8432, 0.7694], ["S", "9b", 0.1587, 0.8413, 0.2699], ["S", "9b", 0.1765, 0.8235, 0.5221], ["S", "9b", 0.1766, 0.8234, 0.0219]], "relaxed_in": "r²SCAN", "starting_structure": "a calculated one from the Materials Project"}, "values": {"filled_shells": {"Cu 3d": {"electrons_per_atom": 9.6, "centre_eV": -2.23, "lower_mark_eV": -4.0, "upper_mark_eV": -0.9}, "Ni 3d": {"electrons_per_atom": 8.5, "centre_eV": -2.44, "lower_mark_eV": -4.5, "upper_mark_eV": -0.8}, "Cr 3d": {"electrons_per_atom": 4.7, "centre_eV": -2.28, "lower_mark_eV": -5.7, "upper_mark_eV": -0.8}, "S 3p": {"electrons_per_atom": 4.7, "centre_eV": -3.39, "lower_mark_eV": -5.4, "upper_mark_eV": -1.0}}, "states_at_the_fermi_level_per_eV_per_atom": 0.36, "mean_states_per_eV_per_atom_in_ranges_from_the_fermi_level": {"−1.5 to 0 eV": 0.9, "−0.3 to 0 eV": 0.41, "0 to 0.3 eV": 0.26, "0 to 1.5 eV": 0.12}, "shares_at_the_fermi_level_percent": {"S 3p": 49, "Cr 3d": 22, "Cu 3d": 14, "Ni 3d": 11, "the rest": 5}, "states_at_the_fermi_level_per_eV_per_atom_of_its_element": {"Cu 3d": 0.47, "Ni 3d": 1.11, "Cr 3d": 0.28, "S 3p": 0.31}}, "ground_state": {"method": "r²SCAN", "program": "our DFT code", "energy_above_hull_meV_per_atom": 2, "magnetic_order": "ferrimagnetic"}, "notes_on_the_results": {"notes": ["Within 1.5 eV of the Fermi level the density of states, per eV and atom and averaged over about 0.1 eV, is highest (1.55) at −1.10 eV. It stays above half of that from −2.58 to −0.78 eV, which reaches beyond those 1.5 eV. Unaveraged, it is under 0.002, as in a gap or a very light band, from about +0.77 to +1.07 eV."]}, "run_times": {"this_property": ["Our DFT code, r²SCAN single point with density of states (28 atoms, 6×6×6 k-mesh, 11×11×11 k-mesh for the density of states, spin-polarised): 7.9 min on 16 vCPUs (AMD EPYC)."]}}